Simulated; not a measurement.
{"formula": "Mg5Ga12Al2", "space_group": "C2/m", "property": "electric field gradients and quadrupole couplings", "method": {"name": "r²SCAN", "program": "dft", "known_error": "In our tests on 74 crystals, 83 quadrupole couplings of various elements lay typically 10% from the measured ones, and within 25% four times in five, though small ones can be far off."}, "notes": ["The gradients are for atoms at rest. Vzz is the tensor's principal value of largest size. A coupling is the size of eQVzz/h, for the isotope's tabulated quadrupole moment Q (Stone, IAEA, INDC(NDS)-0833, 2021). A site's number counts its element's sites in the structure's order."], "caution": "Some of these results are doubtful; see the notes after them.", "values": {"sites": {"Mg1": {"Vzz_1e21_V_per_m2": -1.0, "asymmetry": 0.48, "isotope": "25Mg", "quadrupole_coupling_size_MHz": 4.82, "highest_NQR_line_MHz": 1.39}, "Mg2": {"Vzz_1e21_V_per_m2": 0.13, "asymmetry": 0.5, "isotope": "25Mg", "quadrupole_coupling_size_MHz": 0.63, "highest_NQR_line_MHz": 0.181}, "Mg3": {"Vzz_1e21_V_per_m2": -0.71, "asymmetry": 0.08, "isotope": "25Mg", "quadrupole_coupling_size_MHz": 3.39, "highest_NQR_line_MHz": 1.02}, "Ga1": {"Vzz_1e21_V_per_m2": -3.13, "asymmetry": 0.56, "isotope": "69Ga", "quadrupole_coupling_size_MHz": 12.9, "highest_NQR_line_MHz": 6.8}, "Ga2": {"Vzz_1e21_V_per_m2": 1.57, "asymmetry": 0.3, "isotope": "69Ga", "quadrupole_coupling_size_MHz": 6.48, "highest_NQR_line_MHz": 3.29}, "Ga3": {"Vzz_1e21_V_per_m2": 3.15, "asymmetry": 0.54, "isotope": "69Ga", "quadrupole_coupling_size_MHz": 13.0, "highest_NQR_line_MHz": 6.81}, "Ga4": {"Vzz_1e21_V_per_m2": -2.49, "asymmetry": 0.96, "isotope": "69Ga", "quadrupole_coupling_size_MHz": 10.3, "highest_NQR_line_MHz": 5.9}, "Al": {"Vzz_1e21_V_per_m2": 1.33, "asymmetry": 0.22, "Vzz_axis": "at 66° to its shortest bond (to Ga)", "isotope": "27Al", "quadrupole_coupling_size_MHz": 4.71, "highest_NQR_line_MHz": 1.4}}}, "structure": {"cell": {"a": 17.081, "b": 6.383, "c": 6.547, "beta": 97.41}, "sites": [["Mg", "2a", 0, 0, 0], ["Mg", "4i", 0.2453, 0, 0.9327], ["Mg", "4i", 0.2904, 0, 0.4557], ["Ga", "4i", 0.1309, 0, 0.5772], ["Ga", "4i", 0.4659, 0, 0.7969], ["Ga", "8j", 0.1113, 0.2987, 0.8377], ["Ga", "8j", 0.1485, 0.2071, 0.2277], ["Al", "4h", 0, 0.2308, 0.5]], "relaxed_in": "r²SCAN", "starting_structure": "a calculated one from the Alexandria database"}, "ground_state": {"method": "r²SCAN", "program": "dft", "energy_above_hull_meV_per_atom": 107, "magnetic_order": "none"}, "notes_on_the_results": {"notes": ["By Löwdin's projections, Al's p orbital along the axis of Vzz holds 0.59 electrons, and the two across it 0.63 each on average. These counts move charge from anions to cations, so they compare only between sites with like neighbours, and to about 0.03 electron. In our tests an imbalance of under 0.2 electron followed the gradient poorly.", "At Mg1, Mg2, Mg3, Ga1, Ga2, Ga3 and Ga4, a coarser mesh of k-points may change the gradient by up to a quarter, or by 0.04 × 10²¹ V/m² where it is small.", "Where the asymmetry is near 1, Vzz's sign and axis say little."]}, "run_times": {"this_property": ["r²SCAN single point with electric field gradients, 2 runs (19 atoms): 25 s (560 k-points) and 27 s (270 k-points) on 16 vCPUs.", "r²SCAN single point (19 atoms, 270 k-points): 15 s on 16 vCPUs (AMD EPYC).", "Together these used 18 vCPU-minutes."]}}